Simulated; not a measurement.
{"formula": "Ca2Pd2ZnGa", "space_group": "Ibam", "property": "optical response and colour of a metal", "method": {"name": "r²SCAN", "program": "dft", "known_error": "In our tests on 21 metals, its reflectance near 633 nm missed the measured one by 4 percentage points in the median, but by 19 to 28 in copper, TiN and AuAl₂, and in an earlier test by 38 in VN."}, "notes": ["The spectrum is that of independent particles, without local fields or spin–orbit coupling. The free electrons' damping isn't calculated, but taken as 0.1 eV. The transitions between bands are smeared by 0.1 eV, and their lifetimes, which would smooth peaks and dips, are left out.", "A reflectance is a flat surface's at normal incidence, and the colour is that of its mirror reflection in daylight. They and ε are means over polarisations. The film is free-standing and has that mean ε, and the sunlight is AM1.5G. The sphere is far smaller than the wavelength, and a value for a range is a mean over photon energy.", "The lowest plasmon is taken as the first energy at which ε₁ rises through zero with an ε₂ under 2, or under 5 if that zero is sharp. The strongest peak of energy loss can lie far higher. Over 8 eV ε₁ often grazes zero, so the plasmon can be many eV wide, and another zero could have counted. Its energy hasn't been tested against measurement."], "values": {"unscreened_plasma_energy_of_free_electrons_eV": 4.42, "least_unscreened_plasma_energy_over_polarisations_eV": 2.33, "polarisation_of_plasmon_and_onset": "along c", "lowest_plasmon_eV": 11.11, "interband_onset_eV": null, "reflectance_percent": {"450 nm": 54, "550 nm": 71, "633 nm": 75, "650 nm": 75}, "permittivity_at_633_nm": {"ε1": -8.5, "ε2": 11}, "interband_ε2": {"0.5 eV": 89, "0.75 eV": 53, "1 eV": 33, "1.25 eV": 21, "1.5 eV": 16, "2 eV": 11, "3 eV": 5.8, "5 eV": 4.2}, "plasmonic_quality_−ε1/ε2_at_633_nm": 0.78, "colour_CIELAB": {"L*": 87, "a*": -3, "b*": 14, "C*": 15}, "sunlight_absorbed_by_an_opaque_piece_percent": 28, "daylight_through_a_10_nm_film_percent": 37, "width_of_hyperbolic_range_eV": 0.0, "absorption_of_a_small_sphere_in_water_um2_per_um3": {"400 to 700 nm": 35, "700 to 1350 nm": 2.9}, "mean_interband_ε2_from_800_to_2500_nm": 38}, "structure": {"cell": {"a": 6.023, "b": 13.905, "c": 6.056}, "sites": [["Ca", "8j", 0.2467, 0.1701, 0], ["Pd", "8j", 0.2444, 0.3978, 0], ["Zn", "4a", 0, 0, 0.25], ["Ga", "4b", 0.5, 0, 0.25]], "relaxed_in": "r²SCAN", "starting_structure": "a calculated one from the Alexandria database"}, "ground_state": {"method": "r²SCAN", "program": "dft", "energy_above_hull_meV_per_atom": 83, "magnetic_order": "none"}, "notes_on_the_results": {"notes": ["The free electrons' plasma energy is 4.42 eV (5.1 along a, 2.3 along b and 5.2 along c). The plasmon is given for light polarised along c, where the crystal conducts best. That polarisation's ε₁ first rises through zero at 4.72 eV, but with an ε₂ of 3.8 that is too damped to count as a plasmon. With such a loss a zero counts only if its width is under a fifth of its energy, and this one's width is 4.12 eV. The lowest zero that is sharp, or has little loss, is the plasmon at 11.11 eV.", "Up to 8 eV, the mean ε₂ of the transitions between bands has a local peak of 6.5 at 3.2 eV. For light polarised along c, the ε₂ of the transitions between bands is already over 1 at 0.3 eV, the lowest energy that is looked at, so no onset is given. A clear window, in which it stays under 1 just above the plasmon, is looked for only where the plasmon lies under 5 eV.", "At 633 nm, by axis, ε is −13 + 4.9i along a, −0.02 + 23i along b and −13 + 4.4i along c. Depending on the polarisation, it reflects 83% along a, 56% along b and 85% along c, a contrast of 29 points.", "Between 0.5 and 5 eV, a small sphere of it in water absorbs with its most prominent peak at 2.76 eV, where its cross-section for each volume is 61 μm² per μm³ and ε is −3.2 + 3.8i for the polarisation that absorbs most. By 5 eV that cross-section has risen further, to 87. The sphere's plasmon needs ε₁ near −3.5 and a small ε₂.", "From 0.76 eV to 1.50 eV, ε₁ is negative for one polarisation and positive for another, and that is the widest of several such stretches. But to count as hyperbolic it has to be larger in size than ε₂ in both, and no such range is 0.05 eV wide. Within that stretch it comes nearest at 1.12 eV, where ε is −49 + 30i along a, 11 + 28i along b and −52 + 26i along c."]}, "run_times": {"this_property": ["r²SCAN single point with independent-particle optics (12 atoms, 245 k-points, 196 bands, k·p interpolation between the k-points): 3.0 min on 4 vCPUs (AMD EPYC)."]}}